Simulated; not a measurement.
{"formula": "In2Sn2O7", "space_group": "Fd-3m", "property": "effective masses", "method": {"name": "r²SCAN without spin–orbit coupling or phonons, as the bare bands' conductivity masses, averaged over each edge's carriers at 300 K", "program": "The DFT code and BoltzTraP2 26.3.1"}, "notes": ["The distance to the next band is the least at one k-point, among the states within 0.1 eV of the edge.", "Spin–orbit coupling on its heavy atoms can change the masses markedly.", "The remaining notes are on the crystal's structure and ground state.", "The gap of an oxide of Zn, Cd, In or tetravalent Sn in r²SCAN is often half the real one."], "caution": "Some of these results are doubtful; see the notes after them.", "values": {"electron_mass_mₑ": 0.19, "electron_density_of_states_mass_mₑ": 0.19, "effective_density_of_conduction_states_at_300_K_per_cm3": 2e+18, "conduction_bottom_at": "Γ", "distance_to_the_next_conduction_band_eV": 3.55, "hole_mass_mₑ": 1.5, "hole_density_of_states_mass_mₑ": 3.7, "effective_density_of_valence_states_at_300_K_per_cm3": 1.8e+20, "valence_top_at": "Γ", "distance_to_the_next_valence_band_eV": 0.0}, "structure": {"origin_choice": 2, "cell": {"a": 10.235}, "sites": [["In", "16c", 0, 0, 0], ["Sn", "16d", 0.5, 0.5, 0.5], ["O", "8a", 0.125, 0.125, 0.125], ["O", "48f", 0.4087, 0.125, 0.125]], "relaxed_in": "r²SCAN", "starting_structure": "a calculated one from the Alexandria database"}, "ground_state": {"method": "r²SCAN", "program": "dft", "energy_above_hull_meV_per_atom": 100, "magnetic_order": "none"}, "notes_on_the_results": {"notes": ["Three bands meet at the valence top.", "The gap of these bands, 1.08 eV, is well under HSE06's with spin–orbit coupling, 1.96, so a light band's mass is probably too light."], "on_the_method": {"known_error": "These bands' gap is far from HSE06's, which our tests don't cover, and a light band's mass can then be off by a factor of two or more."}}, "run_times": {"this_property": ["r²SCAN single point with band energies (22 atoms, 4×4×4 k-mesh, bands at 16 k-points): 15 s on 4 vCPUs (AMD EPYC).", "r²SCAN single point with band energies, 5 runs (22 atoms, 4×4×4 k-mesh): from 8 s (bands at 45 k-points) to 24 s (bands at 320 k-points) on 16 vCPUs (AMD EPYC), summing to 73 s.", "BoltzTraP2, band interpolation and Boltzmann transport (22 atoms, 5 bands, 208 irreducible k-points): 9 s on 4 vCPUs (AMD EPYC).", "Together these used 21 vCPU-minutes."]}}